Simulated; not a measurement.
{"material": "P6₄22 TaSi₂(10-11) on Fm-3m LaMg₃(111)", "family": "joints between two conductors", "design": {"substrate": "LaMg3", "film": "TaSi2", "fit": 1}, "method": "One abrupt interface between two stoichiometric slabs in vacuum, at 0 K, with the film strained to the substrate. Indices are on the axes of each space group's standard setting. Each crystal was relaxed beforehand in r²SCAN+rVV10 in VASP. The learned potential PET-MAD ranked its faces and endings, and with D3 chose the arrangement, and but for magnetic metals and some other magnets set the film's thinning and inner displacements and each slab's far face, which DFT holds as they are. r²SCAN+rVV10 in our DFT code (PAW, 480 eV, dipole correction) relaxed up to 6 Å on each side of the interface, and the same atoms of each slab alone, for up to three pairs of endings. The values are those of the pair with the highest work of separation less the cost of its two cuts, which is the potential's less what the bare slabs gain in DFT.", "check_against_measurements": {"summary": "The works were compared with published values for 30 pairs. The 6 pairs of solid elements, whose values rest on estimated surface energies, were 0.27 J/m² off (root mean square), but the 24 of a metal on a carbide, nitride or boride, mostly measured as liquid drops and then raised by 28% (the median by which the solid metals' calculated surface energies exceed their liquids' measured surface tensions), were 1.3 J/m² too high on average, and their differences hardly beat predicting none (1.15 against 1.26 J/m²). The work functions of 41 faces, nearly all of elements, were 0.31 eV off, and 0.11 eV too low on average. Works between other compounds, and the distance, are unchecked. About a fifth of the library was added after this comparison: most of its magnets, ordered alloys and semimetals, every crystal of over 24 atoms, and those with Pr, Nd or a noble gas.", "properties": {"work of separation": {"bar": "missed, with an error in a change of 1.18 J/m², against a bar of 0.45 and 1.44 for predicting no change", "least_change_taken_as_resolved": "1.45 J/m²"}, "contact potential": {"bar": "missed, with an error in a change of 0.41 eV, against a bar of 0.30 and 0.82 for predicting no change", "least_change_taken_as_resolved": "0.45 eV"}}}, "warnings": ["Nothing tests how far the two crystals would react in time, or whether this interface could be grown. Other faces, endings or oxygen contents can give very different values."], "caution": "Some of these results are doubtful; see the notes after them.", "substrate": {"formula": "LaMg3", "space_group": "Fm-3m", "lattice_lengths_A": [7.47, 7.47, 7.47], "face": "(111)", "cells_in_the_ending": 1, "outer_planes_before_relaxing": "La, Mg at 1.1 Å, Mg at 2.2 Å", "on_the_relaxed_bare_face": "each element's outermost atom lies at a depth of 0.0 Å for Mg and 0.7 Å for La", "bare_work_function_eV": 3.09}, "film": {"formula": "TaSi2", "space_group": "P6_422", "lattice_lengths_A": [4.767, 4.767, 6.553], "face": "(10-11)", "cells_in_the_ending": 1, "outer_planes_before_relaxing": "Si₂, Si at 0.7 Å, TaSi at 1.2 Å, Ta at 1.8 Å", "on_the_relaxed_bare_face": "each element's outermost atom lies at a depth of 0.0 Å for Si and 1.2 Å for Ta", "note": "The lattice lengths are the unstrained crystal's, and the bare levels the strained film's.", "bare_work_function_eV": 5.17}, "fit": "4 cells of TaSi₂(10-11) on 6 of LaMg₃(111), with [01-1-1] along [10-1], in 145.0 Å² and 216 atoms; the film is strained by +0.5% and −2.3% in the plane and +0.6% along its normal", "values": {"work_of_separation_J_per_m2": 2.8, "shortest_distance_across_A": 2.6, "contact_potential_eV": 2.09}, "standard_errors": {"work_of_separation_J_per_m2": 0.13, "contact_potential_eV": 0.26, "shortest_distance_across_A": 0.01}, "definitions": {"work_of_separation_J_per_m2": "The energy to part the interface into two relaxed slabs, with the film still strained.", "shortest_distance_across_A": "The shortest distance between an atom of the substrate and one of the film.", "contact_potential_eV": "The film's work function less the substrate's, on the bare faces that join.", "standard_errors": "Rough allowances for tied endings, a field in a slab, charge in r²SCAN's bands or a semimetal's gap on the k-mesh. They aren't statistical, and leave out the method's own error."}, "search": ["the learned potential PET-MAD, with D3's dispersion, relaxed 126 placings of 9 pairs of endings, and has a work of separation of 3.10 J/m² for this one", "LaMg₃ ends, before relaxing and in one cell of its face, in La, Mg at 1.1 Å, Mg at 2.2 Å", "TaSi₂ ends, before relaxing and in one cell of its face, in Si₂, Si at 0.7 Å, TaSi at 1.2 Å, Ta at 1.8 Å", "TaSi₂ is chiral, and the search may have laid it in either hand"], "other_endings": ["in the same DFT with LaMg₃ ending in Mg, La at 1.1 Å, Mg at 2.2 Å, which ranks 0.09 J/m² behind: contact potential +1.80 eV and work of separation 2.75 J/m², with a bare work function of 3.37 eV for LaMg₃ and Si–Mg nearest across (its joined cell's furthest atom, of Mg, moved 2.81 Å; less sure, for a rearranged joined cell and a rearranged bare slab)", "in the same DFT with TaSi₂ ending in Si, Si at 0.7 Å, TaSi at 1.2 Å, Ta at 1.8 Å (the cut goes through a plane of Si₂, and leaves it partly filled, with Si), which ranks 0.11 J/m² behind: contact potential +1.57 eV and work of separation 2.54 J/m², with a bare work function of 4.66 eV for TaSi₂ and Si–Mg nearest across (its joined cell's furthest atom, of Si, moved 1.86 Å; less sure, for a rearranged joined cell and a rearranged bare slab)", "another pair of endings ties with the first, in this ranking or in the potential's alone, so its values could have come first"], "bonding": "shortest distance across 2.60 Å (Si–Mg, the film's atom first); contacts within 1.17 times their covalent radii and 0.7 Å of both atoms' shortest: Si–Mg 6.2 per nm² at 2.60–2.94 Å, Si–La 17.9 per nm² at 2.82–3.56 Å, Ta–Mg 2.8 per nm² at 2.98–3.35 Å, Ta–La 4.8 per nm² at 3.20–3.54 Å", "structure": {"cell_A": [[-10.564, 0.0, 0.0], [2.641, -13.722, 0.0], [0.0, 0.0, 40.32]], "symbols": "Mg Mg Mg La Mg Mg Mg La Mg Mg Mg La Mg Mg Mg La Mg Mg Mg La Mg Mg Mg La Mg Mg Mg La Mg Mg Mg La Mg Mg Mg La Mg Mg Mg La Mg Mg Mg La Mg Mg Mg La Mg Mg Mg La Mg Mg Mg La Mg Mg Mg La Mg Mg Mg La Mg Mg Mg La Mg Mg Mg La Si Si Ta Ta Ta Si Si Si Si Si Si Ta Ta Ta Si Si Si Si Si Si Ta Ta Ta Si Si Si Si Si Si Ta Ta Ta Si Si Si Si Si Si Ta Ta Ta Si Si Si Si Si Si Ta Ta Ta Si Si Si Si Si Si Ta Ta Ta Si Si Si Si Si Si Ta Ta Ta Si Si Si Si Si Si Ta Ta Ta Si Si Si Si Si Si Ta Ta Ta Si Si Si Si Si Si Ta Ta Ta Si Si Si Si Si Si Ta Ta Ta Si Si Si Si Si Si Ta Ta Ta Si Si Si Si Si Si Ta Ta Ta Si Si Si Si Si Si Ta Ta Ta Si Si Si Si Si Si Ta Ta Ta Si Si Si Si", "substrate_atoms": 72, "positions_from_the_learned_potential_A": [[-2.64, -7.62, 6.8], [-5.28, -6.1, 8.05], [-5.28, -9.15, 8.33], [-2.64, -7.62, 9.88], [-5.28, -6.09, 11.08], [-5.28, -9.15, 12.06], [-2.64, -7.62, 13.14], [-5.3, -6.23, 14.36], [-5.25, -9.11, 16.16], [-2.7, -7.52, 16.25], [-3.63, -8.7, 19.13], [-7.36, -10.87, 18.38], [-5.28, -3.04, 6.8], [-7.92, -1.52, 8.05], [-7.92, -4.57, 8.33], [-5.28, -3.04, 9.88], [-7.92, -1.52, 11.08], [-7.92, -4.57, 12.06], [-5.28, -3.05, 13.14], [-7.97, -1.47, 14.56], [-7.82, -4.6, 15.47], [-5.17, -3.0, 16.12], [-7.39, -3.02, 18.15], [-6.37, -6.2, 18.64], [-7.92, -7.62, 6.8], [0.01, -6.1, 8.05], [0.0, -9.15, 8.33], [-7.92, -7.62, 9.88], [0.0, -6.09, 11.08], [-0.0, -9.15, 12.06], [-7.92, -7.62, 13.14], [0.01, -6.11, 14.45], [-0.04, -9.24, 15.27], [-8.07, -7.7, 16.16], [0.95, -5.07, 17.76], [-0.12, -8.06, 18.46], [0.0, -3.04, 6.8], [-2.64, -1.52, 8.05], [-2.64, -4.57, 8.33], [0.0, -3.04, 9.88], [-2.64, -1.52, 11.08], [-2.64, -4.57, 12.06], [0.0, -3.05, 13.14], [-2.58, -1.5, 14.18], [-2.71, -4.55, 15.06], [-0.25, -3.03, 16.01], [-2.72, -1.22, 17.3], [-2.87, -4.41, 18.31], [0.0, -12.19, 6.8], [-2.64, -10.67, 8.05], [-2.64, -13.72, 8.33], [0.0, -12.19, 9.88], [-2.64, -10.67, 11.08], [-5.28, -0.0, 12.06], [0.0, -12.2, 13.14], [-2.77, -10.61, 14.27], [-2.5, -13.66, 15.32], [0.03, -12.08, 16.22], [-2.36, -10.8, 17.54], [-5.75, -0.16, 18.63], [-5.28, -12.19, 6.8], [-7.92, -10.67, 8.05], [-7.92, -13.72, 8.33], [-5.28, -12.19, 9.88], [-7.92, -10.67, 11.08], [0.0, 0.0, 12.06], [-5.28, -12.2, 13.14], [-7.79, -10.65, 14.35], [2.57, -13.64, 15.81], [-5.13, -12.23, 16.16], [0.17, -12.57, 19.23], [0.32, -1.79, 18.96], [-2.04, -11.26, 33.52], [0.96, -10.25, 32.97], [-4.49, -11.92, 32.85], [-3.19, -9.16, 32.34], [-7.48, -11.44, 31.78], [-5.65, -9.72, 32.09], [-1.04, -10.41, 31.39], [-3.39, -11.03, 30.63], [-5.28, -12.7, 30.6], [-2.09, -8.15, 30.01], [-6.46, -10.42, 29.54], [-1.23, -12.17, 29.47], [0.06, -9.38, 28.89], [-4.25, -11.69, 28.3], [-2.39, -9.94, 28.28], [-1.09, -7.21, 27.81], [-0.16, -11.27, 27.18], [-5.32, -9.52, 27.13], [-6.11, -11.83, 26.53], [-3.25, -10.69, 26.02], [-1.31, -9.01, 25.98], [-3.97, -13.08, 25.42], [-1.02, -11.97, 24.84], [0.83, -10.21, 24.8], [-5.12, -10.87, 24.33], [-0.21, -8.09, 23.67], [-2.06, -9.78, 23.65], [-2.88, -12.05, 23.05], [-0.03, -11.0, 22.51], [-5.34, -12.67, 22.57], [-4.04, -9.9, 21.98], [-1.13, -8.82, 21.39], [-6.49, -10.4, 21.28], [-2.03, -11.22, 20.57], [-4.49, -11.44, 19.96], [0.96, -10.12, 20.3], [-5.34, -7.83, 33.52], [-2.34, -6.81, 32.97], [-7.79, -8.49, 32.85], [-6.49, -5.72, 32.34], [-0.22, -8.01, 31.78], [-8.95, -6.29, 32.09], [-4.34, -6.98, 31.39], [-6.69, -7.6, 30.63], [-8.58, -9.27, 30.6], [-5.39, -4.72, 30.01], [0.8, -6.99, 29.54], [-4.53, -8.74, 29.47], [-3.24, -5.95, 28.89], [-7.55, -8.26, 28.3], [-5.69, -6.51, 28.28], [-4.39, -3.78, 27.81], [-3.46, -7.84, 27.18], [-8.63, -6.09, 27.13], [1.15, -8.4, 26.53], [-6.55, -7.26, 26.02], [-4.61, -5.58, 25.98], [-7.29, -9.65, 25.43], [-4.32, -8.52, 24.84], [-2.46, -6.77, 24.82], [-8.42, -7.45, 24.32], [-3.51, -4.66, 23.68], [-5.39, -6.34, 23.63], [-6.19, -8.65, 23.05], [-3.31, -7.5, 22.53], [-8.65, -9.28, 22.57], [-7.37, -6.51, 21.95], [-4.35, -5.32, 21.37], [0.74, -7.04, 21.29], [-5.23, -7.72, 20.94], [-7.77, -8.4, 20.14], [-2.24, -6.6, 20.25], [-8.64, -4.4, 33.52], [-5.65, -3.38, 32.97], [-0.53, -5.06, 32.85], [-9.79, -2.29, 32.34], [-3.52, -4.58, 31.78], [-1.69, -2.86, 32.09], [-7.64, -3.55, 31.39], [0.57, -4.17, 30.63], [-1.32, -5.84, 30.6], [-8.69, -1.29, 30.01], [-2.5, -3.56, 29.54], [-7.83, -5.31, 29.47], [-6.54, -2.52, 28.89], [-0.29, -4.83, 28.3], [-8.99, -3.08, 28.28], [-7.69, -0.34, 27.81], [-6.76, -4.41, 27.18], [-1.36, -2.66, 27.13], [-2.15, -4.96, 26.53], [0.71, -3.83, 26.02], [-7.91, -2.15, 25.98], [-0.01, -6.21, 25.42], [-7.61, -5.1, 24.83], [-5.76, -3.34, 24.77], [-1.14, -4.02, 24.33], [-6.84, -1.26, 23.68], [-8.66, -2.93, 23.61], [-9.45, -5.24, 22.98], [-6.62, -4.1, 22.41], [-1.36, -5.83, 22.57], [-0.07, -3.08, 22.0], [-7.65, -1.9, 21.29], [-2.48, -3.58, 21.3], [-8.41, -4.29, 20.57], [-0.38, -4.98, 20.12], [-5.46, -3.2, 20.04], [-1.38, -0.97, 33.52], [-6.31, -13.68, 32.97], [-3.83, -1.63, 32.85], [0.11, -12.59, 32.34], [-6.82, -1.15, 31.78], [-2.35, -13.15, 32.09], [-0.37, -0.12, 31.39], [-2.73, -0.74, 30.63], [-4.62, -2.41, 30.6], [1.21, -11.59, 30.01], [-5.8, -0.13, 29.54], [-0.57, -1.88, 29.47], [-7.2, -12.81, 28.89], [-3.59, -1.4, 28.3], [0.91, -13.37, 28.28], [-8.35, -10.64, 27.81], [-10.06, -0.98, 27.18], [-2.02, -12.95, 27.13], [-5.45, -1.53, 26.53], [-2.59, -0.4, 26.02], [2.0, -12.44, 25.98], [-3.32, -2.79, 25.43], [-0.34, -1.66, 24.83], [-6.42, -13.62, 24.8], [-4.46, -0.6, 24.32], [-7.48, -11.52, 23.67], [1.22, -13.21, 23.62], [-2.24, -1.83, 23.08], [-9.83, -0.68, 22.48], [-4.68, -2.43, 22.5], [-0.79, -13.4, 21.93], [2.27, -12.22, 21.36], [-5.85, -0.18, 21.55], [-1.31, -0.84, 21.04], [-3.41, -1.63, 19.97], [-6.04, -13.3, 20.14]], "relaxed_positions_A": [[-2.64, -7.62, 6.8], [-5.28, -6.1, 8.05], [-5.28, -9.15, 8.33], [-2.64, -7.62, 9.88], [-5.28, -6.09, 11.08], [-5.28, -9.15, 12.06], [-2.64, -7.62, 13.14], [-5.3, -6.19, 14.34], [-5.24, -9.09, 16.19], [-2.68, -7.5, 16.27], [-3.68, -8.76, 19.17], [-7.34, -10.84, 18.44], [-5.28, -3.04, 6.8], [-7.92, -1.52, 8.05], [-7.92, -4.57, 8.33], [-5.28, -3.04, 9.88], [-7.92, -1.52, 11.08], [-7.92, -4.57, 12.06], [-5.28, -3.05, 13.14], [-7.95, -1.52, 14.46], [-7.85, -4.59, 15.53], [-5.16, -3.04, 16.2], [-7.42, -3.05, 18.23], [-6.25, -6.15, 18.7], [-7.92, -7.62, 6.8], [0.01, -6.1, 8.05], [0.0, -9.15, 8.33], [-7.92, -7.62, 9.88], [0.0, -6.09, 11.08], [0.0, -9.15, 12.06], [-7.92, -7.62, 13.14], [0.01, -6.09, 14.36], [-0.02, -9.21, 15.27], [-8.04, -7.68, 16.23], [0.91, -5.14, 17.78], [-0.14, -8.22, 18.46], [0.0, -3.04, 6.8], [-2.64, -1.52, 8.05], [-2.64, -4.57, 8.33], [0.0, -3.04, 9.88], [-2.64, -1.52, 11.08], [-2.64, -4.57, 12.06], [0.0, -3.05, 13.14], [-2.6, -1.52, 14.23], [-2.7, -4.58, 15.18], [-0.23, -3.06, 16.03], [-2.69, -1.17, 17.38], [-2.76, -4.35, 18.47], [0.0, -12.19, 6.8], [-2.64, -10.67, 8.05], [-2.64, -13.72, 8.33], [0.0, -12.19, 9.88], [-2.64, -10.67, 11.08], [-5.28, 0.0, 12.06], [0.0, -12.2, 13.14], [-2.76, -10.63, 14.32], [-2.51, -13.69, 15.42], [0.04, -12.05, 16.27], [-2.48, -10.9, 17.64], [-5.72, -0.25, 18.77], [-5.28, -12.19, 6.8], [-7.92, -10.67, 8.05], [-7.92, -13.72, 8.33], [-5.28, -12.19, 9.88], [-7.92, -10.67, 11.08], [0.0, 0.0, 12.06], [-5.28, -12.2, 13.14], [-7.76, -10.64, 14.41], [2.6, -13.66, 15.82], [-5.15, -12.28, 16.2], [0.12, -12.53, 19.32], [0.38, -1.77, 18.98], [-2.04, -11.25, 33.63], [0.96, -10.23, 33.08], [-4.49, -11.91, 32.96], [-3.19, -9.14, 32.45], [-7.48, -11.43, 31.89], [-5.65, -9.71, 32.2], [-1.04, -10.4, 31.5], [-3.39, -11.02, 30.74], [-5.28, -12.69, 30.71], [-2.09, -8.14, 30.12], [-6.47, -10.41, 29.65], [-1.23, -12.16, 29.58], [0.06, -9.37, 29.0], [-4.25, -11.68, 28.41], [-2.39, -9.93, 28.39], [-1.09, -7.2, 27.92], [-0.16, -11.26, 27.29], [-5.33, -9.51, 27.25], [-6.11, -11.82, 26.64], [-3.25, -10.68, 26.14], [-1.31, -9.0, 26.09], [-3.97, -13.08, 25.53], [-1.02, -11.95, 24.93], [0.83, -10.18, 24.87], [-5.13, -10.88, 24.45], [-0.2, -8.06, 23.73], [-2.06, -9.75, 23.72], [-2.87, -12.03, 23.14], [-0.02, -10.98, 22.55], [-5.33, -12.64, 22.62], [-4.05, -9.91, 22.1], [-1.1, -8.79, 21.45], [-6.48, -10.42, 21.34], [-2.02, -11.22, 20.76], [-4.44, -11.44, 19.99], [0.99, -10.1, 20.34], [-5.34, -7.82, 33.63], [-2.35, -6.8, 33.08], [-7.79, -8.48, 32.96], [-6.49, -5.71, 32.45], [-0.22, -8.0, 31.89], [-8.95, -6.28, 32.2], [-4.34, -6.97, 31.5], [-6.7, -7.59, 30.74], [-8.58, -9.26, 30.71], [-5.39, -4.71, 30.12], [0.8, -6.98, 29.65], [-4.53, -8.73, 29.58], [-3.24, -5.94, 29.0], [-7.55, -8.25, 28.41], [-5.69, -6.5, 28.39], [-4.39, -3.76, 27.92], [-3.46, -7.83, 27.29], [-8.63, -6.08, 27.25], [1.15, -8.38, 26.64], [-6.55, -7.25, 26.14], [-4.61, -5.57, 26.09], [-7.28, -9.64, 25.54], [-4.31, -8.52, 24.91], [-2.46, -6.74, 24.87], [-8.42, -7.45, 24.42], [-3.52, -4.65, 23.75], [-5.39, -6.33, 23.72], [-6.19, -8.65, 23.11], [-3.3, -7.51, 22.56], [-8.63, -9.25, 22.61], [-7.35, -6.51, 22.04], [-4.36, -5.32, 21.46], [0.73, -7.01, 21.28], [-5.23, -7.73, 20.99], [-7.7, -8.39, 20.19], [-2.28, -6.65, 20.24], [-8.64, -4.39, 33.63], [-5.65, -3.37, 33.08], [-0.53, -5.05, 32.96], [-9.79, -2.28, 32.45], [-3.52, -4.57, 31.89], [-1.69, -2.85, 32.2], [-7.64, -3.54, 31.5], [0.57, -4.16, 30.74], [-1.32, -5.83, 30.71], [-8.7, -1.28, 30.12], [-2.51, -3.55, 29.65], [-7.83, -5.3, 29.58], [-6.55, -2.51, 29.0], [-0.29, -4.82, 28.41], [-8.99, -3.07, 28.39], [-7.69, -0.33, 27.92], [-6.76, -4.4, 27.29], [-1.36, -2.65, 27.25], [-2.15, -4.95, 26.64], [0.71, -3.82, 26.14], [-7.91, -2.14, 26.09], [-0.01, -6.21, 25.52], [-7.61, -5.08, 24.91], [-5.76, -3.32, 24.85], [-1.15, -4.03, 24.42], [-6.83, -1.23, 23.76], [-8.66, -2.92, 23.7], [-9.44, -5.23, 23.05], [-6.61, -4.08, 22.47], [-1.36, -5.79, 22.57], [-0.06, -3.09, 22.06], [-7.64, -1.87, 21.36], [-2.55, -3.54, 21.42], [-8.43, -4.33, 20.68], [-0.29, -5.04, 20.16], [-5.46, -3.21, 20.12], [-1.38, -0.96, 33.63], [-6.31, -13.67, 33.08], [-3.83, -1.62, 32.96], [0.11, -12.58, 32.45], [-6.82, -1.14, 31.89], [-2.35, -13.14, 32.2], [-0.38, -0.11, 31.5], [-2.73, -0.73, 30.74], [-4.62, -2.4, 30.71], [1.21, -11.57, 30.12], [-5.81, -0.12, 29.65], [-0.57, -1.87, 29.58], [-7.21, -12.8, 29.0], [-3.59, -1.39, 28.41], [0.91, -13.36, 28.39], [-8.35, -10.63, 27.92], [-10.06, -0.97, 27.29], [-2.02, -12.94, 27.25], [-5.45, -1.52, 26.64], [-2.59, -0.39, 26.14], [1.99, -12.43, 26.09], [-3.32, -2.78, 25.53], [-0.34, -1.66, 24.91], [-6.42, -13.6, 24.87], [-4.47, -0.6, 24.43], [-7.48, -11.5, 23.76], [1.22, -13.2, 23.72], [-2.22, -1.79, 23.15], [-9.84, -0.68, 22.52], [-4.67, -2.37, 22.57], [-0.77, -13.39, 22.03], [2.26, -12.2, 21.44], [-5.86, -0.15, 21.64], [-1.27, -0.84, 21.07], [-3.38, -1.6, 20.05], [-6.06, -13.25, 20.19]], "largest_force_eV_per_A": 0.03}, "notes_on_the_results": {"warnings": ["The joined cell has rearranged, moving an atom of Mg in LaMg₃ by 3.6 Å, and another search could end elsewhere.", "Alone, the slab of LaMg₃ has rearranged, moving an atom of Mg by 3.2 Å, much as in the joined cell. Its bare levels are that slab's, and the work is measured against it."]}, "run_times": ["structure search with the learned potential PET-MAD and D3 (216 atoms): 790 s on 16 vCPUs (AMD EPYC).", "r²SCAN+rVV10 relaxation of a slab in our DFT code, 7 runs (72 to 216 atoms): 150 to 1,859 s each on 16 vCPUs (Intel Xeon).", "r²SCAN+rVV10 single point of a slab in our DFT code, 7 runs (72 to 216 atoms): 129 to 476 s each on 16 vCPUs (Intel Xeon)."]}